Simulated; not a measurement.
{"formula": "Ce2Sb", "space_group": "I4/mmm", "property": "electric field gradients and quadrupole couplings", "method": {"name": "r²SCAN+rVV10", "program": "dft", "known_error": "In our tests on 74 crystals, none a known magnet or with a U, 83 quadrupole couplings lay typically 10% from the measured ones, but small ones can be far off, and in four salts with nearly degenerate d orbitals Fe's Mössbauer splittings were mostly 1.6 to 3 times too large."}, "notes": ["The gradients are for atoms at rest. Vzz is the tensor's principal value of largest size. A coupling is the size of eQVzz/h, for the isotope's tabulated quadrupole moment Q (Stone, IAEA, INDC(NDS)-0833, 2021). A site's number counts its element's sites in the structure's order.", "Spin–orbit coupling is left out, which can move the gradients at and beside Ce and Sb. In our tests it moved some heavy elements' by next to nothing, and Bi's in Bi₂Se₃ by over half.", "The gradients are those of the magnetic state, whose order, uneven filling of the orbitals or slight distortion can give a site a gradient or an asymmetry that the structure's symmetry forbids. Where it makes a site's atoms differ, the largest is given. An NQR line leaves out the hyperfine field of that order, which would split it.", "The remaining notes are on the crystal's structure and ground state.", "r²SCAN leaves the 4f electron of trivalent Ce at the Fermi level, which can make an insulator a metal. A partly filled 4f shell has several states in r²SCAN, and a calculation can end in one that is up to 0.1 eV per atom above the lowest.", "r²SCAN+rVV10 can give a metal moments that are too large, or that the real one lacks, and can choose the wrong order."], "caution": "The crystal's structure or ground state is in some doubt; see the notes after the results.", "values": {"sites": {"Ce1": {"Vzz_1e21_V_per_m2": null}, "Ce2": {"Vzz_1e21_V_per_m2": null}, "Sb": {"Vzz_1e21_V_per_m2": 2.0, "asymmetry": 0.0, "Vzz_axis": "along c (towards a neighbouring Ce)", "isotope": "121Sb", "quadrupole_coupling_size_MHz": 26.3, "highest_NQR_line_MHz": 7.89}}}, "structure": {"cell": {"a": 4.482, "c": 18.111}, "sites": [["Ce", "4c", 0, 0.5, 0], ["Ce", "4e", 0, 0, 0.18], ["Sb", "4e", 0, 0, 0.3637]], "relaxed_in": "r²SCAN+rVV10", "starting_structure": "a measured one from the Crystallography Open Database"}, "ground_state": {"method": "r²SCAN+rVV10", "program": "dft", "energy_above_hull_meV_per_atom": 0, "magnetic_order": "ferrimagnetic"}, "notes_on_the_results": {"notes": ["In 10²¹ V/m², Vzz comes out as −22.8 (asymmetry 0.61) at Ce1 and −0.4 (asymmetry 0.00) at Ce2. That isn't given as a value, since the f shell may be partly filled, and this calculation can't be relied on for which of its orbitals are filled.", "By Löwdin's projections, Sb's p orbital along the axis of Vzz holds 1.24 electrons, and the two across it 1.25 each on average. These counts move charge from anions to cations, so they compare only between sites with like neighbours, and to about 0.03 electron. In our tests an imbalance of under 0.2 electron followed the gradient poorly.", "The remaining notes are on the crystal's structure and ground state.", "A further run with spin–orbit coupling ended with markedly other moments than the ground state's, which may or may not be the coupling's doing."]}, "run_times": {"this_property": ["r²SCAN+rVV10 single point with electric field gradients, 2 runs (6 atoms, spin-polarised): 72 s (1,125 k-points) and 2.3 min (2,352 k-points) on 16 vCPUs (AMD EPYC).", "r²SCAN+rVV10 single point (6 atoms, 512 k-points, spin-polarised): 3.4 min on 4 vCPUs (AMD EPYC).", "Together these used 69 vCPU-minutes."]}}